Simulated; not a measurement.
{"material": "amorphous SiO₂/largely crystalline HfO₂ with an oxide layer of 50% Mg and 50% Sr", "family": "dipole layers between amorphous silica and largely crystalline hafnia", "design": {"dopant": "Mg", "codopant": "Sr", "share": 50}, "added_cations_1e14_per_cm2": {"Mg": 3.63, "Sr": 3.63}, "method": "Learned potentials made this structure. NEP89 quenched the two films, and PET-MAD relaxed them, and then, with every mass set to 25 u, melted the middle of the stack at 5000 K, held it at 3200 K for 4.5 ps, cooled it to 1400 K in 9 ps and then to 100 K, and relaxed it. r²SCAN at 500 eV (PAW, Γ point, dipole correction) then relaxed it for up to 12 steps, towards 0.12 eV/Å. Atoms tagged 0 stayed where the potentials put them, and those tagged 2 moved as one body. The undoped stacks' and crystalline oxides' values were calculated beforehand in the DFT code, with the same PAW files. A threshold shift is the vacuum step of a blank, which is the same stack with a layer of HfO₂, less this stack's.", "check_against_measurements": "This method missed its check: for six elements, differences between mean shifts were 0.32 V off, where 0.25 was allowed and predicting no change gives 0.44. That supports a large change's direction, and not its size. The other quantities are unchecked. Measured with Sr alone, in other stacks: the most negative of five caps of unknown dose (Kirsch et al., Applied Physics Letters, 2008), whose shifts were 0.25 to 0.6 V in size (Sivasubramani et al., VLSI Symposium 2007).", "limits": "There is no silicon channel, gate metal or fixed charge, and the layer was put at the interface by hand. The potentials have no explicit long-range electrostatics. PET-MAD's energies favour large dipoles more than r²SCAN's do, so it probably exaggerates differences between layers. The slab's free faces can set its gap. The melt's height is fixed by an assumed volume for each oxide, which the added thickness mostly repeats.", "note": "This is one small glass. Its step scatters from glass to glass by 0.6 to 1.2 V, depending on the layer, so only the mean of many is a prediction. A state's shares are as the DFT code divides it among the atoms, and another division would give other shares.", "zero_of_the_shifts": "The blank only adds HfO₂ to HfO₂, which should shift nothing, yet its vacuum step lies 0.26 ± 0.05 V from that of the stack with no layer, for an unknown cause. So the zero of these shifts is unsure by about that much, and those from the blank were mostly more negative than the measured ones.", "threshold_shift_of_all_cells_V": {"mean": -0.717, "standard_error": 0.08, "cells": 128, "mean_from_the_stack_with_no_layer": -0.452}, "r2SCAN": {"vacuum_step_hafnia_less_silica_eV": -0.663, "slab_gap_eV": 3.831, "highest_filled_state_shares": {"O": 0.94, "Si": 0.01, "Hf": 0.03, "Mg": 0.0, "Sr": 0.02}, "lowest_empty_state_shares": {"O": 0.62, "Si": 0.33, "Hf": 0.0, "Mg": 0.04, "Sr": 0.01}, "threshold_shift_V": -0.085, "largest_force_left_eV_per_angstrom": 0.114, "dopants": {"Mg": {"effective_coordination_number": 3.89, "oxygen_bond_angstrom": 1.976, "share_of_its_oxygens_on_Si": 0.69, "share_of_its_oxygens_on_Hf": 0.31}, "Sr": {"effective_coordination_number": 5.36, "oxygen_bond_angstrom": 2.519, "share_of_its_oxygens_on_Si": 0.6, "share_of_its_oxygens_on_Hf": 0.6}}, "Si_O_Si_bridges": 41, "oxygens_on_one_Si": 14, "O_O_bonds": 0}, "structure_from_the_learned_potentials": {"cell_angstrom": [10.5, 10.5, 28.0], "elements": "O Si Si O Si Si O O O O O O O O Si Si O Si O O Si O Si O O O O O O O O O Si Si Si Si O Si O O O O O O O O O Si Si Si O O Si O Si Si Si O O Si O Si O O O O O O O O Si O O O O Hf O Hf Hf O O Hf O O Hf O O O O O O O O O Hf O O O O Hf Hf O Hf Hf Hf O O Hf O Hf O O Hf Hf Hf O Hf O Hf Hf O Hf O O O O O O O O O O O O Hf O O Hf O O Hf Hf O O Mg O O Mg Mg Sr O O O Mg Sr O Sr O O Sr", "tags": "0011110101001001111010101000011110000011100111111000010001011110000010012121122121112112222211121212122112222122222112121111111221211112222112121111111111111111", "positions_angstrom": [[3.792, 8.636, 7.545], [7.759, 6.128, 5.812], [0.231, 2.279, 9.414], [6.598, 1.483, 12.163], [0.546, 8.38, 8.915], [2.248, 1.798, 14.406], [2.529, 9.743, 5.616], [4.272, 5.099, 9.773], [0.84, 8.974, 7.419], [9.929, 7.216, 8.904], [9.82, 1.981, 7.948], [0.315, 0.647, 5.928], [1.98, 8.078, 9.635], [5.934, 2.507, 5.522], [5.158, 8.145, 8.286], [6.787, 10.482, 11.481], [2.163, 0.172, 14.353], [3.108, 1.152, 8.973], [6.283, 0.112, 9.94], [5.305, 6.587, 7.904], [6.724, 5.406, 15.72], [7.894, 6.068, 7.423], [4.572, 5.235, 11.431], [7.062, 10.428, 5.476], [6.418, 2.68, 9.814], [6.581, 5.103, 5.364], [7.075, 1.338, 7.674], [5.059, 8.904, 5.238], [7.426, 7.683, 5.403], [4.684, 8.359, 9.83], [3.146, 10.485, 10.077], [6.101, 9.439, 12.462], [9.263, 4.55, 10.997], [0.003, 4.905, 5.951], [1.467, 10.311, 6.701], [2.9, 5.617, 5.745], [6.392, 8.9, 7.544], [5.436, 4.038, 5.829], [8.202, 3.471, 11.609], [3.084, 8.643, 11.985], [0.088, 3.714, 10.28], [0.161, 3.307, 5.798], [8.515, 2.015, 5.625], [5.324, 6.512, 12.024], [2.188, 2.605, 13.04], [5.112, 5.782, 15.53], [2.007, 2.334, 9.609], [9.948, 10.283, 11.134], [6.11, 1.375, 8.935], [7.073, 1.446, 6.055], [10.377, 5.223, 7.55], [4.625, 1.343, 8.253], [3.629, 8.592, 5.909], [8.536, 5.082, 9.635], [6.535, 8.962, 5.905], [9.963, 1.967, 6.328], [4.356, 5.309, 8.169], [3.115, 4.988, 12.08], [9.2, 5.596, 5.23], [6.692, 2.946, 11.397], [0.96, 2.308, 15.306], [3.205, 8.859, 10.398], [10.207, 1.3, 10.581], [1.372, 5.433, 5.277], [4.016, 4.548, 5.158], [2.956, 5.472, 7.37], [5.168, 4.098, 7.444], [2.117, 0.875, 7.774], [10.313, 9.494, 9.79], [3.246, 7.139, 5.337], [9.157, 5.873, 8.403], [0.159, 9.788, 12.467], [4.328, 7.449, 22.842], [9.692, 3.935, 17.069], [0.831, 10.263, 22.797], [5.971, 10.169, 18.561], [9.644, 9.202, 17.064], [0.83, 3.643, 21.307], [4.331, 8.895, 21.32], [9.949, 1.446, 17.776], [6.082, 5.058, 20.826], [2.676, 5.273, 18.564], [9.554, 6.709, 17.216], [6.13, 8.566, 17.082], [4.329, 3.642, 21.309], [5.987, 3.168, 17.53], [5.527, 3.935, 11.867], [6.082, 10.308, 20.836], [0.829, 5.009, 22.782], [7.828, 10.262, 22.797], [7.832, 5.01, 22.782], [2.58, 5.057, 20.826], [7.933, 4.148, 19.153], [1.005, 6.412, 18.729], [2.742, 10.169, 18.797], [7.827, 2.205, 22.838], [8.161, 1.425, 15.533], [7.827, 7.45, 22.841], [2.26, 1.205, 17.586], [6.079, 6.305, 22.412], [7.999, 7.929, 16.468], [4.328, 2.203, 22.84], [0.83, 8.896, 21.322], [0.868, 2.723, 17.274], [8.001, 2.623, 16.978], [2.58, 2.528, 21.025], [9.58, 7.782, 21.031], [7.83, 8.896, 21.321], [9.578, 10.309, 20.841], [5.995, 4.825, 18.725], [6.079, 7.782, 21.029], [2.579, 10.309, 20.838], [9.579, 6.303, 22.412], [9.578, 1.061, 22.421], [2.579, 6.304, 22.412], [0.823, 9.383, 19.116], [9.755, 5.228, 18.617], [0.83, 2.205, 22.837], [9.339, 10.298, 18.713], [6.079, 1.057, 22.419], [4.347, 8.988, 19.228], [0.887, 7.79, 16.967], [2.748, 8.936, 17.128], [4.379, 1.04, 19.071], [0.855, 3.867, 19.103], [6.973, 5.921, 17.298], [7.535, 0.968, 18.307], [9.579, 2.53, 21.027], [4.334, 10.261, 22.794], [4.273, 8.531, 14.849], [4.331, 5.008, 22.783], [4.479, 6.243, 18.382], [2.522, 6.415, 16.625], [0.851, 8.187, 15.052], [4.352, 7.446, 16.602], [9.58, 5.057, 20.825], [6.078, 2.529, 21.026], [7.828, 3.644, 21.308], [2.58, 7.783, 21.03], [4.21, 3.814, 19.198], [4.168, 2.253, 17.471], [2.58, 1.06, 22.42], [7.775, 9.052, 19.186], [0.83, 7.449, 22.841], [1.96, 3.572, 11.429], [2.683, 3.814, 17.127], [7.574, 6.555, 14.954], [3.446, 10.166, 15.724], [1.704, 8.995, 13.403], [10.026, 0.045, 15.002], [8.103, 9.041, 14.853], [7.237, 3.933, 15.49], [8.359, 10.067, 11.447], [4.74, 8.113, 12.927], [3.125, 4.672, 14.62], [9.698, 5.674, 11.989], [8.304, 7.507, 12.881], [3.63, 2.128, 15.258], [5.008, 0.446, 16.76], [6.353, 0.244, 14.683]]}, "structure_after_r2SCAN": {"cell_angstrom": [10.5, 10.5, 28.0], "elements": "O Si Si O Si Si O O O O O O O O Si Si O Si O O Si O Si O O O O O O O O O Si Si Si Si O Si O O O O O O O O O Si Si Si O O Si O Si Si Si O O Si O Si O O O O O O O O Si O O O O Hf O Hf Hf O O Hf O O Hf O O O O O O O O O Hf O O O O Hf Hf O Hf Hf Hf O O Hf O Hf O O Hf Hf Hf O Hf O Hf Hf O Hf O O O O O O O O O O O O Hf O O Hf O O Hf Hf O O Mg O O Mg Mg Sr O O O Mg Sr O Sr O O Sr", "tags": "0011110101001001111010101000011110000011100111111000010001011110000010012121122121112112222211121212122112222122222112121111111221211112222112121111111111111111", "positions_angstrom": [[3.792, 8.636, 7.545], [7.759, 6.128, 5.812], [0.259, 2.284, 9.386], [6.615, 1.458, 12.098], [0.537, 8.38, 8.895], [2.312, 1.791, 14.061], [2.529, 9.743, 5.616], [4.242, 5.025, 9.746], [0.84, 8.974, 7.419], [9.92, 7.217, 8.914], [9.82, 1.981, 7.948], [0.315, 0.647, 5.928], [1.96, 8.059, 9.612], [5.934, 2.507, 5.522], [5.158, 8.145, 8.286], [6.796, 10.473, 11.389], [2.152, 0.17, 14.072], [3.112, 1.162, 8.965], [6.259, 0.104, 9.872], [5.305, 6.587, 7.904], [6.696, 5.428, 15.375], [7.894, 6.068, 7.423], [4.628, 5.228, 11.382], [7.062, 10.428, 5.476], [6.447, 2.695, 9.794], [6.581, 5.103, 5.364], [7.075, 1.338, 7.674], [5.059, 8.904, 5.238], [7.426, 7.683, 5.403], [4.681, 8.357, 9.814], [3.12, 10.474, 10.047], [6.125, 9.389, 12.318], [9.292, 4.53, 10.974], [0.003, 4.905, 5.951], [1.467, 10.311, 6.701], [2.9, 5.617, 5.745], [6.392, 8.9, 7.544], [5.436, 4.038, 5.829], [8.219, 3.471, 11.592], [3.11, 8.575, 11.914], [0.098, 3.728, 10.204], [0.161, 3.307, 5.798], [8.515, 2.015, 5.625], [5.469, 6.493, 11.837], [2.304, 2.551, 12.672], [5.084, 5.802, 15.231], [2.028, 2.373, 9.548], [9.955, 10.293, 11.037], [6.106, 1.399, 8.923], [7.073, 1.446, 6.055], [10.377, 5.223, 7.55], [4.625, 1.343, 8.253], [3.629, 8.592, 5.909], [8.533, 5.084, 9.633], [6.535, 8.962, 5.905], [9.963, 1.967, 6.328], [4.356, 5.309, 8.169], [3.155, 5.105, 12.03], [9.2, 5.596, 5.23], [6.709, 2.941, 11.385], [1.025, 2.376, 14.922], [3.196, 8.85, 10.35], [10.25, 1.323, 10.57], [1.372, 5.433, 5.277], [4.016, 4.548, 5.158], [2.956, 5.472, 7.37], [5.168, 4.098, 7.444], [2.117, 0.875, 7.774], [10.303, 9.556, 9.666], [3.246, 7.139, 5.337], [9.157, 5.873, 8.403], [0.153, 9.683, 12.318], [4.347, 7.38, 22.466], [9.719, 3.916, 16.684], [0.849, 10.194, 22.422], [5.993, 10.148, 18.227], [9.653, 9.174, 16.756], [0.849, 3.574, 20.932], [4.349, 8.826, 20.944], [9.979, 1.388, 17.337], [6.101, 4.989, 20.45], [2.686, 5.236, 18.24], [9.548, 6.677, 16.935], [6.155, 8.561, 16.751], [4.348, 3.573, 20.934], [5.996, 3.133, 17.143], [5.511, 3.894, 11.849], [6.101, 10.239, 20.46], [0.848, 4.94, 22.407], [7.846, 10.194, 22.421], [7.851, 4.941, 22.407], [2.599, 4.988, 20.451], [7.95, 4.077, 18.771], [1.0, 6.351, 18.439], [2.768, 10.159, 18.442], [7.846, 2.136, 22.462], [8.176, 1.448, 15.139], [7.846, 7.381, 22.465], [2.264, 1.181, 17.232], [6.098, 6.236, 22.037], [8.016, 7.903, 16.189], [4.347, 2.134, 22.465], [0.849, 8.828, 20.947], [0.883, 2.699, 16.9], [8.012, 2.643, 16.572], [2.599, 2.459, 20.649], [9.599, 7.713, 20.655], [7.848, 8.827, 20.946], [9.597, 10.24, 20.465], [6.008, 4.772, 18.36], [6.098, 7.713, 20.654], [2.598, 10.24, 20.462], [9.598, 6.234, 22.037], [9.597, 0.992, 22.046], [2.598, 6.236, 22.037], [0.845, 9.309, 18.729], [9.763, 5.161, 18.272], [0.848, 2.136, 22.461], [9.34, 10.297, 18.357], [6.098, 0.988, 22.044], [4.367, 8.935, 18.839], [0.874, 7.79, 16.766], [2.751, 8.921, 16.809], [4.391, 1.016, 18.751], [0.863, 3.799, 18.739], [6.963, 5.909, 16.965], [7.559, 0.933, 17.909], [9.598, 2.461, 20.651], [4.352, 10.192, 22.418], [4.269, 8.518, 14.615], [4.35, 4.94, 22.407], [4.497, 6.194, 18.091], [2.531, 6.4, 16.383], [0.846, 8.142, 14.842], [4.35, 7.469, 16.373], [9.599, 4.988, 20.449], [6.097, 2.46, 20.65], [7.847, 3.575, 20.932], [2.599, 7.714, 20.654], [4.228, 3.755, 18.831], [4.178, 2.234, 17.134], [2.598, 0.991, 22.044], [7.797, 9.014, 18.814], [0.848, 7.38, 22.466], [2.016, 3.726, 11.234], [2.694, 3.787, 16.794], [7.552, 6.583, 14.638], [3.439, 10.164, 15.422], [1.716, 8.922, 13.252], [10.056, 0.064, 14.745], [8.155, 9.042, 14.595], [7.236, 3.966, 15.119], [8.368, 10.095, 11.32], [4.8, 8.038, 12.777], [3.029, 4.697, 14.464], [9.805, 5.648, 11.93], [8.402, 7.553, 12.657], [3.676, 2.098, 14.943], [4.984, 0.4, 16.469], [6.365, 0.152, 14.485]]}, "run_times": ["melt and quench of 2 cells with the learned potential PET-MAD, 64 runs (160 atoms): 1,977 to 6,755 s each on 4 vCPUs (AMD EPYC, Intel Xeon).", "r²SCAN relaxation, 128 runs (160 atoms): 87 to 1,146 s each on 16 vCPUs (AMD EPYC, Intel Xeon).", "HSE06 single point, 4 runs (160 atoms): 406 to 487 s each on 16 vCPUs (AMD EPYC)."]}